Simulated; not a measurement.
{"formula": "TlAgMgCl6", "space_group": "P-31c", "property": "electric field gradients and quadrupole couplings", "method": {"name": "r²SCAN+rVV10", "program": "dft", "known_error": "In our tests on 74 crystals, 83 quadrupole couplings of various elements lay typically 10% from the measured ones, and within 25% four times in five, though small ones can be far off."}, "notes": ["The gradients are for atoms at rest. Vzz is the tensor's principal value of largest size. A coupling is the size of eQVzz/h, for the isotope's tabulated quadrupole moment Q (Stone, IAEA, INDC(NDS)-0833, 2021).", "Spin–orbit coupling is left out, which can move the gradients at and beside Tl. In our tests it moved some heavy elements' by next to nothing, and Bi's in Bi₂Se₃ by over half.", "We haven't compared a gradient at Tl with measurement, so the known error doesn't cover it.", "The remaining notes are on the crystal's structure and ground state.", "r²SCAN+rVV10 puts Cu's and Ag's filled d levels too high, so such a compound's gap is typically 1 to 2 eV too narrow, and can close."], "caution": "Some of these results are doubtful; see the notes after them.", "values": {"sites": {"Tl": {"Vzz_1e21_V_per_m2": 3.05, "asymmetry": 0.0}, "Ag": {"Vzz_1e21_V_per_m2": -1.14, "asymmetry": 0.0}, "Mg": {"Vzz_1e21_V_per_m2": 0.01, "asymmetry": 0.0, "isotope": "25Mg", "quadrupole_coupling_size_MHz": 0.05, "highest_NQR_line_MHz": 0.015}, "Cl": {"Vzz_1e21_V_per_m2": -11.8, "asymmetry": 0.98, "isotope": "35Cl", "quadrupole_coupling_size_MHz": 23.3, "highest_NQR_line_MHz": 13.4}}}, "structure": {"cell": {"a": 6.471, "c": 11.883}, "sites": [["Tl", "2c", "1/3", "2/3", 0.25], ["Ag", "2b", 0, 0, 0], ["Mg", "2d", "2/3", "1/3", 0.25], ["Cl", "12i", 0.0126, 0.3564, 0.6284]], "relaxed_in": "r²SCAN+rVV10", "starting_structure": "a calculated one from the Alexandria database"}, "ground_state": {"method": "r²SCAN+rVV10", "program": "dft", "energy_above_hull_meV_per_atom": 5, "magnetic_order": "none"}, "notes_on_the_results": {"notes": ["By Löwdin's projections, Cl's p orbital along the axis of Vzz holds 1.96 electrons, and the two across it 1.79 each on average. These counts move charge from anions to cations, so they compare only between sites with like neighbours, and to about 0.03 electron. In our tests an imbalance of under 0.2 electron followed the gradient poorly.", "Where the asymmetry is near 1, Vzz's sign and axis say little."]}, "run_times": {"this_property": ["r²SCAN+rVV10 single point with electric field gradients (18 atoms, 144 k-points): 12 s on 16 vCPUs (Intel Xeon).", "r²SCAN+rVV10 single point (18 atoms, 144 k-points): 19 s on 16 vCPUs (Intel Xeon).", "Together these used 8.3 vCPU-minutes."]}}